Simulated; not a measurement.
{"formula": "Y5RhZn4", "space_group": "P4/mmm", "property": "electric field gradients and quadrupole couplings", "method": {"name": "r²SCAN", "program": "dft", "known_error": "In our tests on 74 crystals, 83 quadrupole couplings of various elements lay typically 10% from the measured ones, and within 25% four times in five, though small ones can be far off."}, "notes": ["The gradients are for atoms at rest. Vzz is the tensor's principal value of largest size. A coupling is the size of eQVzz/h, for the isotope's tabulated quadrupole moment Q (Stone, IAEA, INDC(NDS)-0833, 2021). A site's number counts its element's sites in the structure's order."], "caution": "Some of these results are doubtful; see the notes after them.", "values": {"sites": {"Y1": {"Vzz_1e21_V_per_m2": -0.16, "asymmetry": 0.0}, "Y2": {"Vzz_1e21_V_per_m2": 0.09, "asymmetry": 0.0}, "Y3": {"Vzz_1e21_V_per_m2": 0.09, "asymmetry": 0.0}, "Rh": {"Vzz_1e21_V_per_m2": -0.48, "asymmetry": 0.0}, "Zn1": {"Vzz_1e21_V_per_m2": -0.14, "asymmetry": 0.0, "Vzz_axis": "along c", "isotope": "67Zn", "quadrupole_coupling_size_MHz": 0.418, "highest_NQR_line_MHz": 0.125}, "Zn2": {"Vzz_1e21_V_per_m2": 0.62, "asymmetry": 0.0, "Vzz_axis": "along c", "isotope": "67Zn", "quadrupole_coupling_size_MHz": 1.84, "highest_NQR_line_MHz": 0.551}}}, "structure": {"cell": {"a": 3.533, "c": 17.681}, "sites": [["Y", "1a", 0, 0, 0], ["Y", "2g", 0, 0, 0.2032], ["Y", "2g", 0, 0, 0.4073], ["Rh", "1d", 0.5, 0.5, 0.5], ["Zn", "2h", 0.5, 0.5, 0.1019], ["Zn", "2h", 0.5, 0.5, 0.3031]], "relaxed_in": "r²SCAN", "starting_structure": "a calculated one from the Alexandria database"}, "ground_state": {"method": "r²SCAN", "program": "dft", "energy_above_hull_meV_per_atom": 11, "magnetic_order": "none"}, "notes_on_the_results": {"notes": ["At Zn1, a coarser mesh of k-points changes the gradient by 24%.", "At Y1, Y2, Y3 and Rh, a coarser mesh of k-points may change the gradient by up to a quarter, or by 0.04 × 10²¹ V/m² where it is small."]}, "run_times": {"this_property": ["r²SCAN single point with electric field gradients, 2 runs (10 atoms): 10 s (900 k-points) and 15 s (1,734 k-points) on 16 vCPUs (AMD EPYC)."]}}